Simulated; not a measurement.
{"material": "amorphous Al₀.₅B₀.₅O₀.₆N₀.₆ on Si", "family": "amorphous insulators on silicon, germanium and other cubic channels", "design": {"channel": "Si", "host": "B", "guest": "Al", "share": 0.5, "nitrogen": 0.5}, "what": "one periodic stack of amorphous Al₀.₅B₀.₅O₀.₆N₀.₆ and Si(001), with two interfaces", "formula": "Al36B36N50O49Si88", "method": "A stack is periodic, with two abrupt interfaces on Si(001), and has no native oxide, interlayer, hydrogen or fixed charge. The insulator has just enough extra anions to take the electrons of the faces' cut bonds. The insulator was melted and quenched between the faces by the learned potential PET-MAD, with every mass set to 25 u, under restraints that keep the channel whole, its back bonds free of anions, the anions apart and the film unpolarised. Then r²SCAN relaxed it for up to about eight steps at one k-point, with the channel's inner planes held, and lined up the two sides by the potentials at their atoms. The insulator's edges are medians over 6 cells of the glass alone, which PET-MAD quenched and r²SCAN relaxed. They are from PBE0 with 1/ε∞ of exact exchange, in one snapshot of PET-MAD's zero-point and 300 K vibrations. The channel's edges are HSE06's at r²SCAN's lattice, with the valence edge raised as spin–orbit coupling raises r²SCAN's. The code is our DFT code, but for the channel's lattice and spin–orbit shift and the glass's ε∞, which are VASP's.", "check_against_measurements": {"summary": "This method failed its check, against internal photoemission from one group on 12 channels and photoemission from seven groups on silicon. Between channels, a change in the insulator's conduction edge over the channel's valence edge was 0.68 eV off (root mean square), where 0.5 was allowed and predicting no change gives 0.70. A change of insulator was 0.69 eV off for electrons, against 0.64, and 0.87 for holes, against 0.92. Without silica, both were about twice as far off as predicting no change. Against internal photoemission, the conduction edges of insulators other than silica lay 0.5 eV too low on silicon, on average, and 0.5 eV too high on germanium. Barriers for holes were 0.7 eV too high on average, and Al₂O₃'s and HfO₂'s on silicon 0.9 to 2.3 eV too high. Nine of the alloy channels weren't compared, SiGe among them. The channel's gap, which the barrier for electrons subtracts, is unchecked, as are the density, the permittivity and the bonds.", "properties": {}}, "caveats": ["The potential feels no long-range field, and it sets where the ions near the interface end up, and so the interface's dipole. Melting eight pairs again in r²SCAN moved their mean barriers by up to 0.7 eV, and the standard errors leave that out.", "A stack has a gap if r²SCAN gives it over 0.3 eV at its one k-point. The others are averaged in, and the mean is unsound if they are the majority.", "By our own rule, a cell is partly crystallised if its cations' strongest Bragg peak is over half a perfect crystal's. Glassy ones have 0.15 to 0.4 of it, and some lie between.", "The hybrid's gaps of these glasses can miss those of real films by about 2 eV either way. Silica's is 9.9 eV against a measured 8.9 (Afanas'ev and Stesmans, 2000)."], "against_photoemission": "This very pair wasn't compared. In the check's Al₂O₃ on Si, the insulator's conduction edge over the channel's valence edge is 1.37 eV below the median of 4 series of measurements (whose values span 0.6 eV), and the barrier for holes is 1.87 eV above the median of 6 series of measurements (whose values span 1.0 eV). In the check's AlN on Si, the insulator's conduction edge over the channel's valence edge is 1.70 eV below one group's measured value, and the barrier for holes is 0.53 eV below what follows from that group's gap of the insulator. In the check's Al₂Hf₂O₇ on Si, the insulator's conduction edge over the channel's valence edge is 0.76 eV below one group's measured value, and the barrier for holes is 1.77 eV above one group's measured value. In the check's AlLaO₃ on Si, the insulator's conduction edge over the channel's valence edge is within 0.1 eV of one group's measured value, and the barrier for holes is 0.36 eV above what follows from that group's gap of the insulator. Nitrogen moves the valence edge, and this design may miss by another amount.", "this_stack": {"electron_barrier_ev": 2.303, "hole_barrier_ev": 2.389, "r2scan_gap_at_one_k_point_ev": 0.512}, "mean_of_all_stacks": {"electron_barrier_ev": 1.905, "hole_barrier_ev": 2.786, "percent_with_a_gap": 80.0}, "partly_crystallised": false, "strongest_bragg_peak_of_the_cations": 0.157, "mean_atom_of_the_channel_faces": {"bonds_to_insulator_anions": 1.875, "bonds_to_insulator_cations": 0.25, "bonds_along_the_face": 0.0, "share_with_under_four_bonds": 0.125}, "largest_force_left_ev_angstrom": 0.088, "quench_ps": 13.8, "structure_from_learned_potential": {"lattice_angstrom": [[10.88, 0.0, 0.0], [0.0, 10.88, 0.0], [0.0, 0.0, 32.59]], "sites_fractional": [["Si", 0.0229, 0.0014, 0.4151], ["Si", 0.2208, 0.2088, 0.4192], ["Si", 0.0269, 0.5233, 0.4092], ["Si", 0.233, 0.7287, 0.4125], ["Si", 0.4399, 0.9297, 0.4082], ["Si", 0.8301, 0.2993, 0.4276], ["Si", 0.5189, 0.5292, 0.4285], ["Si", 0.7364, 0.7261, 0.4165], ["Si", 0.1348, 0.3673, 0.3749], ["Si", 0.3719, 0.114, 0.3776], ["Si", 0.1254, 0.8682, 0.3707], ["Si", 0.3798, 0.613, 0.3773], ["Si", 0.6351, 0.3753, 0.3889], ["Si", 0.884, 0.1312, 0.3804], ["Si", 0.6235, 0.8689, 0.3773], ["Si", 0.8761, 0.6263, 0.3718], ["Si", 0.0009, 0.2507, 0.334], ["Si", 0.2502, 0.9981, 0.3323], ["Si", 0.9971, 0.75, 0.3309], ["Si", 0.2552, 0.4953, 0.3337], ["Si", 0.508, 0.2495, 0.3399], ["Si", 0.749, 0.0061, 0.3375], ["Si", 0.4965, 0.7463, 0.3344], ["Si", 0.7451, 0.4933, 0.3361], ["Si", 0.125, 0.125, 0.2921], ["Si", 0.375, 0.375, 0.2921], ["Si", 0.125, 0.625, 0.2921], ["Si", 0.375, 0.875, 0.2921], ["Si", 0.625, 0.125, 0.2921], ["Si", 0.875, 0.375, 0.2921], ["Si", 0.625, 0.625, 0.2921], ["Si", 0.875, 0.875, 0.2921], ["Si", 0.0, 0.0, 0.2504], ["Si", 0.25, 0.25, 0.2504], ["Si", 0.0, 0.5, 0.2504], ["Si", 0.25, 0.75, 0.2504], ["Si", 0.5, 0.0, 0.2504], ["Si", 0.75, 0.25, 0.2504], ["Si", 0.5, 0.5, 0.2504], ["Si", 0.75, 0.75, 0.2504], ["Si", 0.125, 0.375, 0.2086], ["Si", 0.375, 0.125, 0.2086], ["Si", 0.125, 0.875, 0.2086], ["Si", 0.375, 0.625, 0.2086], ["Si", 0.625, 0.375, 0.2086], ["Si", 0.875, 0.125, 0.2086], ["Si", 0.625, 0.875, 0.2086], ["Si", 0.875, 0.625, 0.2086], ["Si", 0.0, 0.25, 0.1669], ["Si", 0.25, 0.0, 0.1669], ["Si", 0.0, 0.75, 0.1669], ["Si", 0.25, 0.5, 0.1669], ["Si", 0.5, 0.25, 0.1669], ["Si", 0.75, 0.0, 0.1669], ["Si", 0.5, 0.75, 0.1669], ["Si", 0.75, 0.5, 0.1669], ["Si", 0.125, 0.125, 0.1252], ["Si", 0.375, 0.375, 0.1252], ["Si", 0.125, 0.625, 0.1252], ["Si", 0.375, 0.875, 0.1252], ["Si", 0.625, 0.125, 0.1252], ["Si", 0.875, 0.375, 0.1252], ["Si", 0.625, 0.625, 0.1252], ["Si", 0.875, 0.875, 0.1252], ["Si", 0.0013, 0.9999, 0.0849], ["Si", 0.2578, 0.2439, 0.0827], ["Si", 0.0061, 0.4998, 0.083], ["Si", 0.2519, 0.7436, 0.0842], ["Si", 0.5094, 0.995, 0.0825], ["Si", 0.7453, 0.2513, 0.0825], ["Si", 0.505, 0.497, 0.0822], ["Si", 0.7536, 0.7423, 0.0842], ["Si", 0.1329, 0.3718, 0.0423], ["Si", 0.3972, 0.1305, 0.0406], ["Si", 0.137, 0.8821, 0.0452], ["Si", 0.379, 0.6235, 0.042], ["Si", 0.6294, 0.3775, 0.0371], ["Si", 0.8707, 0.1175, 0.0441], ["Si", 0.6234, 0.8514, 0.0416], ["Si", 0.8837, 0.6273, 0.0406], ["Si", 0.9792, 0.2645, 0.0073], ["Si", 0.2879, 0.9844, 0.0052], ["Si", 0.9862, 0.7887, 0.0053], ["Si", 0.277, 0.48, 0.001], ["Si", 0.4919, 0.2685, 0.9907], ["Si", 0.7622, 0.9685, 0.0052], ["Si", 0.4756, 0.7568, 0.9942], ["Si", 0.7794, 0.4874, 0.9977], ["N", 0.7466, 0.6097, 0.8751], ["Al", 0.3999, 0.4923, 0.8574], ["B", 0.2018, 0.7747, 0.6934], ["O", 0.4659, 0.4411, 0.5451], ["N", 0.9261, 0.426, 0.4369], ["Al", 0.1193, 0.1116, 0.9282], ["B", 0.3299, 0.9601, 0.5988], ["B", 0.3585, 0.2305, 0.4877], ["Al", 0.0596, 0.4338, 0.7293], ["Al", 0.6968, 0.9205, 0.8504], ["Al", 0.6089, 0.5788, 0.9227], ["Al", 0.3563, 0.8381, 0.4932], ["N", 0.2019, 0.0242, 0.9651], ["Al", 0.9595, 0.0474, 0.8181], ["Al", 0.7654, 0.9919, 0.7698], ["O", 0.6335, 0.4193, 0.9067], ["O", 0.6987, 0.2146, 0.8764], ["N", 0.2159, 0.8894, 0.5139], ["O", 0.2635, 0.5355, 0.6647], ["B", 0.875, 0.5618, 0.6963], ["N", 0.3133, 0.1136, 0.6753], ["B", 0.9594, 0.6639, 0.7582], ["Al", 0.136, 0.4618, 0.5462], ["O", 0.6498, 0.1118, 0.7181], ["O", 0.8035, 0.792, 0.4543], ["B", 0.8276, 0.324, 0.5897], ["O", 0.7824, 0.415, 0.8222], ["Al", 0.3238, 0.5353, 0.7131], ["N", 0.9933, 0.7664, 0.7811], ["B", 0.7175, 0.5255, 0.5912], ["B", 0.9255, 0.2059, 0.7548], ["N", 0.5998, 0.9345, 0.671], ["N", 0.7817, 0.4969, 0.6749], ["N", 0.3723, 0.8677, 0.9819], ["O", 0.4899, 0.5433, 0.7084], ["N", 0.8996, 0.0938, 0.7666], ["O", 0.6734, 0.0131, 0.9696], ["Al", 0.2385, 0.9119, 0.8408], ["N", 0.1155, 0.7473, 0.6612], ["O", 0.1788, 0.7357, 0.9371], ["B", 0.5073, 0.1127, 0.6143], ["N", 0.2363, 0.2026, 0.7769], ["O", 0.1475, 0.2948, 0.56], ["O", 0.3886, 0.9529, 0.8221], ["N", 0.4543, 0.7939, 0.7533], ["N", 0.021, 0.4608, 0.506], ["N", 0.1438, 0.4847, 0.6027], ["B", 0.3306, 0.4206, 0.9385], ["B", 0.2326, 0.1389, 0.6359], ["B", 0.3859, 0.7446, 0.6047], ["Al", 0.626, 0.5685, 0.6679], ["N", 0.3321, 0.1407, 0.5168], ["Al", 0.5299, 0.3014, 0.8863], ["Al", 0.7772, 0.435, 0.8796], ["Al", 0.4944, 0.1378, 0.5312], ["B", 0.6548, 0.8488, 0.6994], ["O", 0.5188, 0.3876, 0.8356], ["O", 0.878, 0.2723, 0.4811], ["N", 0.4769, 0.7502, 0.5215], ["B", 0.7874, 0.7209, 0.8863], ["B", 0.4797, 0.4079, 0.5035], ["N", 0.2467, 0.5205, 0.9502], ["Al", 0.3143, 0.4897, 0.6164], ["N", 0.953, 0.323, 0.751], ["Al", 0.9324, 0.4186, 0.7977], ["N", 0.2675, 0.8923, 0.7072], ["O", 0.4625, 0.2244, 0.7201], ["B", 0.1856, 0.1136, 0.7974], ["N", 0.3661, 0.3806, 0.8986], ["B", 0.7724, 0.7456, 0.7211], ["O", 0.4818, 0.7761, 0.6322], ["O", 0.4231, 0.3791, 0.6243], ["Al", 0.8961, 0.9416, 0.9225], ["N", 0.4607, 0.988, 0.6103], ["Al", 0.8655, 0.7373, 0.5527], ["O", 0.6342, 0.2953, 0.7597], ["Al", 0.1945, 0.1412, 0.5501], ["N", 0.2625, 0.6929, 0.7222], ["B", 0.5849, 0.2164, 0.7335], ["B", 0.9191, 0.8147, 0.4723], ["N", 0.8816, 0.3714, 0.984], ["O", 0.6247, 0.0057, 0.7976], ["O", 0.3806, 0.6229, 0.5911], ["N", 0.7439, 0.8702, 0.7318], ["O", 0.8327, 0.9493, 0.8223], ["N", 0.1336, 0.094, 0.4387], ["B", 0.6052, 0.0641, 0.6809], ["Al", 0.6314, 0.4056, 0.7977], ["N", 0.9913, 0.4986, 0.6818], ["O", 0.3076, 0.9232, 0.8904], ["O", 0.0086, 0.2234, 0.9574], ["O", 0.7976, 0.6122, 0.5786], ["B", 0.5916, 0.7862, 0.5305], ["Al", 0.1696, 0.7806, 0.5538], ["N", 0.1842, 0.7561, 0.8308], ["N", 0.9091, 0.3585, 0.9041], ["N", 0.2283, 0.4132, 0.7374], ["Al", 0.0392, 0.2983, 0.8716], ["O", 0.1514, 0.2291, 0.6426], ["O", 0.2509, 0.6043, 0.8831], ["B", 0.0633, 0.782, 0.6249], ["N", 0.5388, 0.153, 0.6556], ["B", 0.2203, 0.6253, 0.9243], ["B", 0.2902, 0.0038, 0.6923], ["Al", 0.6489, 0.0968, 0.9248], ["B", 0.9256, 0.3278, 0.9447], ["N", 0.3511, 0.8322, 0.4371], ["N", 0.7052, 0.8321, 0.5391], ["N", 0.1778, 0.229, 0.8933], ["Al", 0.4327, 0.0184, 0.8712], ["N", 0.0161, 0.7825, 0.5876], ["N", 0.3758, 0.3706, 0.9777], ["N", 0.4614, 0.5055, 0.4769], ["O", 0.002, 0.5442, 0.7679], ["Al", 0.0756, 0.327, 0.6091], ["O", 0.8869, 0.8912, 0.9795], ["Al", 0.2529, 0.8791, 0.939], ["N", 0.9881, 0.9173, 0.4577], ["Al", 0.1111, 0.5731, 0.6491], ["Al", 0.5108, 0.8926, 0.7935], ["O", 0.8052, 0.027, 0.519], ["N", 0.9126, 0.3575, 0.623], ["B", 0.8869, 0.4346, 0.6556], ["O", 0.3197, 0.5734, 0.8184], ["Al", 0.0777, 0.6217, 0.4905], ["N", 0.2465, 0.0674, 0.5995], ["Al", 0.9014, 0.1525, 0.5223], ["B", 0.7017, 0.9634, 0.5248], ["O", 0.8689, 0.2291, 0.5666], ["O", 0.5554, 0.2163, 0.9476], ["N", 0.7974, 0.838, 0.8943], ["O", 0.2971, 0.2822, 0.4563], ["B", 0.4348, 0.174, 0.6828], ["N", 0.8717, 0.6628, 0.7248], ["O", 0.5212, 0.6784, 0.9551], ["B", 0.3407, 0.7942, 0.7326], ["O", 0.6093, 0.5543, 0.6146], ["Al", 0.6128, 0.6432, 0.8383], ["O", 0.047, 0.3968, 0.8318], ["O", 0.7324, 0.5661, 0.9596], ["B", 0.5164, 0.8966, 0.637], ["B", 0.3089, 0.2521, 0.8885], ["N", 0.4112, 0.1768, 0.8783], ["N", 0.9598, 0.7365, 0.5058], ["B", 0.0884, 0.7582, 0.8048], ["O", 0.5058, 0.6045, 0.8764], ["N", 0.2966, 0.833, 0.5931], ["O", 0.9199, 0.1707, 0.8543], ["O", 0.5256, 0.1931, 0.5819], ["O", 0.0558, 0.095, 0.524], ["O", 0.6302, 0.6323, 0.4336], ["O", 0.0386, 0.9845, 0.9072], ["N", 0.7154, 0.3934, 0.5834], ["O", 0.5861, 0.0166, 0.518], ["Al", 0.5475, 0.3758, 0.5912], ["Al", 0.5491, 0.6572, 0.7428], ["B", 0.9503, 0.393, 0.4791], ["N", 0.6562, 0.711, 0.6993], ["B", 0.2485, 0.6441, 0.8426], ["B", 0.2398, 0.3074, 0.7572], ["O", 0.6072, 0.5728, 0.7876], ["O", 0.4889, 0.2783, 0.4954], ["O", 0.6042, 0.7989, 0.8286], ["N", 0.1238, 0.6283, 0.4354], ["Al", 0.3925, 0.5981, 0.53], ["N", 0.2168, 0.6165, 0.5278], ["Al", 0.1144, 0.9905, 0.4862], ["N", 0.1297, 0.0242, 0.8186], ["O", 0.8162, 0.0867, 0.9139], ["O", 0.5883, 0.9919, 0.8862], ["B", 0.8167, 0.1698, 0.8805]]}, "structure_after_r2scan": {"lattice_angstrom": [[10.88, 0.0, 0.0], [0.0, 10.88, 0.0], [0.0, 0.0, 32.59]], "sites_fractional": [["Si", 0.0165, 0.0097, 0.4135], ["Si", 0.2174, 0.2152, 0.417], ["Si", 0.023, 0.5272, 0.4072], ["Si", 0.2278, 0.7336, 0.4105], ["Si", 0.437, 0.9339, 0.4065], ["Si", 0.8237, 0.3063, 0.4258], ["Si", 0.5152, 0.5353, 0.4268], ["Si", 0.7314, 0.7311, 0.4145], ["Si", 0.1322, 0.3717, 0.3739], ["Si", 0.3691, 0.1183, 0.3766], ["Si", 0.1196, 0.8736, 0.3706], ["Si", 0.3754, 0.6166, 0.3765], ["Si", 0.6309, 0.3793, 0.3884], ["Si", 0.8785, 0.1375, 0.3796], ["Si", 0.6207, 0.8724, 0.3756], ["Si", 0.8729, 0.631, 0.3709], ["Si", 0.0004, 0.2521, 0.3333], ["Si", 0.2489, 0.9971, 0.3318], ["Si", 0.997, 0.7512, 0.3303], ["Si", 0.2547, 0.4963, 0.3328], ["Si", 0.5075, 0.2505, 0.339], ["Si", 0.7492, 0.0074, 0.3365], ["Si", 0.494, 0.7465, 0.3335], ["Si", 0.7453, 0.4944, 0.3357], ["Si", 0.125, 0.125, 0.2921], ["Si", 0.375, 0.375, 0.2921], ["Si", 0.125, 0.625, 0.2921], ["Si", 0.375, 0.875, 0.2921], ["Si", 0.625, 0.125, 0.2921], ["Si", 0.875, 0.375, 0.2921], ["Si", 0.625, 0.625, 0.2921], ["Si", 0.875, 0.875, 0.2921], ["Si", 0.0, 0.0, 0.2504], ["Si", 0.25, 0.25, 0.2504], ["Si", 0.0, 0.5, 0.2504], ["Si", 0.25, 0.75, 0.2504], ["Si", 0.5, 0.0, 0.2504], ["Si", 0.75, 0.25, 0.2504], ["Si", 0.5, 0.5, 0.2504], ["Si", 0.75, 0.75, 0.2504], ["Si", 0.125, 0.375, 0.2086], ["Si", 0.375, 0.125, 0.2086], ["Si", 0.125, 0.875, 0.2086], ["Si", 0.375, 0.625, 0.2086], ["Si", 0.625, 0.375, 0.2086], ["Si", 0.875, 0.125, 0.2086], ["Si", 0.625, 0.875, 0.2086], ["Si", 0.875, 0.625, 0.2086], ["Si", 0.0, 0.25, 0.1669], ["Si", 0.25, 0.0, 0.1669], ["Si", 0.0, 0.75, 0.1669], ["Si", 0.25, 0.5, 0.1669], ["Si", 0.5, 0.25, 0.1669], ["Si", 0.75, 0.0, 0.1669], ["Si", 0.5, 0.75, 0.1669], ["Si", 0.75, 0.5, 0.1669], ["Si", 0.125, 0.125, 0.1252], ["Si", 0.375, 0.375, 0.1252], ["Si", 0.125, 0.625, 0.1252], ["Si", 0.375, 0.875, 0.1252], ["Si", 0.625, 0.125, 0.1252], ["Si", 0.875, 0.375, 0.1252], ["Si", 0.625, 0.625, 0.1252], ["Si", 0.875, 0.875, 0.1252], ["Si", 0.998, 0.0028, 0.0847], ["Si", 0.2503, 0.2501, 0.083], ["Si", 0.0034, 0.4986, 0.0838], ["Si", 0.2517, 0.7456, 0.0851], ["Si", 0.5032, 0.0013, 0.0823], ["Si", 0.7419, 0.2542, 0.0824], ["Si", 0.5007, 0.5018, 0.0822], ["Si", 0.7468, 0.7501, 0.0829], ["Si", 0.1271, 0.3761, 0.0402], ["Si", 0.3872, 0.1389, 0.0413], ["Si", 0.1424, 0.8874, 0.0467], ["Si", 0.3762, 0.6295, 0.041], ["Si", 0.6218, 0.3814, 0.0371], ["Si", 0.8686, 0.1237, 0.0431], ["Si", 0.6149, 0.8639, 0.039], ["Si", 0.8754, 0.6193, 0.0427], ["Si", 0.968, 0.2753, 0.0051], ["Si", 0.2776, 0.9994, 0.0036], ["Si", 0.985, 0.7836, 0.0162], ["Si", 0.2724, 0.4863, 0.0005], ["Si", 0.4811, 0.2748, 0.9922], ["Si", 0.7715, 0.9664, 0.0049], ["Si", 0.4636, 0.7697, 0.993], ["Si", 0.7639, 0.4944, 0.9964], ["N", 0.719, 0.6251, 0.8757], ["Al", 0.3732, 0.5183, 0.8562], ["B", 0.1768, 0.793, 0.6905], ["O", 0.4562, 0.4573, 0.5434], ["N", 0.9201, 0.4318, 0.4345], ["Al", 0.1003, 0.1239, 0.9274], ["B", 0.3135, 0.9729, 0.5964], ["B", 0.3531, 0.2427, 0.4853], ["Al", 0.0394, 0.4607, 0.7306], ["Al", 0.6715, 0.9442, 0.8467], ["Al", 0.5908, 0.5941, 0.9215], ["Al", 0.3479, 0.8488, 0.4912], ["N", 0.188, 0.0387, 0.9641], ["Al", 0.9319, 0.0744, 0.8124], ["Al", 0.7313, 0.0252, 0.7667], ["O", 0.5986, 0.4341, 0.9065], ["O", 0.6819, 0.276, 0.8608], ["N", 0.205, 0.8972, 0.5105], ["O", 0.2391, 0.547, 0.663], ["B", 0.8514, 0.5872, 0.6973], ["N", 0.2859, 0.1352, 0.672], ["B", 0.9341, 0.692, 0.7585], ["Al", 0.1258, 0.4763, 0.5442], ["O", 0.6171, 0.1312, 0.7179], ["O", 0.7946, 0.8055, 0.4512], ["B", 0.8167, 0.3484, 0.5902], ["O", 0.7586, 0.4557, 0.8172], ["Al", 0.3007, 0.5554, 0.7112], ["N", 0.961, 0.7922, 0.7831], ["B", 0.7012, 0.5365, 0.5891], ["B", 0.9008, 0.2348, 0.7538], ["N", 0.5765, 0.9543, 0.6692], ["N", 0.7574, 0.5207, 0.6768], ["N", 0.3635, 0.8839, 0.9801], ["O", 0.4666, 0.5667, 0.7058], ["N", 0.871, 0.1196, 0.7601], ["O", 0.7335, 0.0012, 0.9574], ["Al", 0.2081, 0.9339, 0.8406], ["N", 0.0931, 0.7615, 0.6578], ["O", 0.1622, 0.7481, 0.9408], ["B", 0.4852, 0.1275, 0.6125], ["N", 0.218, 0.2203, 0.7749], ["O", 0.1492, 0.3146, 0.5566], ["O", 0.3591, 0.9717, 0.8216], ["N", 0.4277, 0.8208, 0.75], ["N", 0.0117, 0.4731, 0.5037], ["N", 0.1164, 0.4978, 0.6005], ["B", 0.3182, 0.4332, 0.9364], ["B", 0.206, 0.1523, 0.6311], ["B", 0.3674, 0.7568, 0.6037], ["Al", 0.6029, 0.5902, 0.667], ["N", 0.3252, 0.1506, 0.5132], ["Al", 0.5098, 0.322, 0.8769], ["Al", 0.738, 0.4397, 0.8754], ["Al", 0.4858, 0.1514, 0.5298], ["B", 0.6294, 0.8708, 0.6985], ["O", 0.4909, 0.4162, 0.8303], ["O", 0.8668, 0.2831, 0.48], ["N", 0.4688, 0.7632, 0.5207], ["B", 0.7641, 0.7382, 0.8838], ["B", 0.472, 0.4223, 0.502], ["N", 0.237, 0.5331, 0.9507], ["Al", 0.289, 0.4995, 0.6149], ["N", 0.9379, 0.3502, 0.7543], ["Al", 0.9139, 0.4523, 0.7995], ["N", 0.2385, 0.9134, 0.7035], ["O", 0.4337, 0.2489, 0.7171], ["B", 0.1637, 0.1322, 0.7952], ["N", 0.3419, 0.3989, 0.8949], ["B", 0.7474, 0.7711, 0.7213], ["O", 0.4634, 0.7901, 0.631], ["O", 0.4005, 0.3906, 0.6214], ["Al", 0.8528, 0.9802, 0.9149], ["N", 0.4434, 0.0013, 0.6075], ["Al", 0.8527, 0.7487, 0.5501], ["O", 0.6067, 0.3225, 0.7557], ["Al", 0.189, 0.1607, 0.5469], ["N", 0.2388, 0.7131, 0.7192], ["B", 0.5545, 0.24, 0.7315], ["B", 0.9093, 0.8263, 0.4703], ["N", 0.8669, 0.38, 0.9812], ["O", 0.592, 0.0315, 0.7962], ["O", 0.3621, 0.6342, 0.5906], ["N", 0.7156, 0.895, 0.7312], ["O", 0.8026, 0.9818, 0.8177], ["N", 0.1273, 0.1028, 0.4363], ["B", 0.5765, 0.0835, 0.68], ["Al", 0.6089, 0.4338, 0.7936], ["N", 0.9672, 0.5223, 0.6829], ["O", 0.2792, 0.9424, 0.89], ["O", 0.9859, 0.229, 0.9548], ["O", 0.7783, 0.6257, 0.5764], ["B", 0.583, 0.8023, 0.5294], ["Al", 0.1566, 0.7921, 0.5512], ["N", 0.1505, 0.7774, 0.8335], ["N", 0.8641, 0.3421, 0.9009], ["N", 0.2077, 0.4346, 0.7371], ["Al", 0.0189, 0.3131, 0.8691], ["O", 0.1167, 0.2345, 0.6359], ["O", 0.2299, 0.625, 0.8844], ["B", 0.0438, 0.7979, 0.6214], ["N", 0.5113, 0.1695, 0.6539], ["B", 0.2048, 0.6395, 0.9264], ["B", 0.2603, 0.0264, 0.6895], ["Al", 0.6299, 0.0923, 0.9262], ["B", 0.8963, 0.3253, 0.9425], ["N", 0.3481, 0.8361, 0.4347], ["N", 0.6976, 0.8493, 0.5373], ["N", 0.1578, 0.242, 0.8912], ["Al", 0.4066, 0.0345, 0.871], ["N", 0.9998, 0.7964, 0.5836], ["N", 0.3696, 0.3786, 0.9748], ["N", 0.4542, 0.5174, 0.4747], ["O", 0.9821, 0.5738, 0.7675], ["Al", 0.0411, 0.3362, 0.6027], ["O", 0.8885, 0.8727, 0.992], ["Al", 0.2379, 0.8913, 0.9394], ["N", 0.9773, 0.9306, 0.4566], ["Al", 0.0871, 0.5856, 0.6475], ["Al", 0.4813, 0.9154, 0.792], ["O", 0.7957, 0.054, 0.5269], ["N", 0.8875, 0.378, 0.6262], ["B", 0.8619, 0.4562, 0.6583], ["O", 0.288, 0.5994, 0.8182], ["Al", 0.0678, 0.6325, 0.4881], ["N", 0.2307, 0.0799, 0.5958], ["Al", 0.8976, 0.1744, 0.5232], ["B", 0.6946, 0.9829, 0.5265], ["O", 0.8948, 0.2715, 0.5665], ["O", 0.551, 0.1971, 0.9558], ["N", 0.7764, 0.8572, 0.8875], ["O", 0.2935, 0.2923, 0.4531], ["B", 0.4064, 0.1969, 0.6799], ["N", 0.8494, 0.6911, 0.7243], ["O", 0.5068, 0.6959, 0.9529], ["B", 0.3141, 0.8163, 0.7297], ["O", 0.593, 0.5606, 0.6136], ["Al", 0.5886, 0.6664, 0.8368], ["O", 0.0188, 0.4381, 0.8378], ["O", 0.7133, 0.5731, 0.9591], ["B", 0.4965, 0.9121, 0.6352], ["B", 0.2886, 0.2698, 0.8868], ["N", 0.3934, 0.1949, 0.8773], ["N", 0.9469, 0.7443, 0.5028], ["B", 0.0542, 0.7797, 0.8077], ["O", 0.4823, 0.6261, 0.8745], ["N", 0.2796, 0.8453, 0.5912], ["O", 0.9045, 0.2029, 0.846], ["O", 0.5098, 0.2072, 0.5805], ["O", 0.0494, 0.1131, 0.5217], ["O", 0.629, 0.6347, 0.4318], ["O", 0.003, 0.01, 0.9079], ["N", 0.7007, 0.4042, 0.5797], ["O", 0.5806, 0.0329, 0.516], ["Al", 0.5311, 0.3927, 0.5907], ["Al", 0.5225, 0.6829, 0.7407], ["B", 0.9415, 0.4044, 0.4772], ["N", 0.633, 0.7339, 0.6979], ["B", 0.2186, 0.6667, 0.844], ["B", 0.2205, 0.3274, 0.7562], ["O", 0.5806, 0.6002, 0.7849], ["O", 0.4812, 0.2925, 0.4944], ["O", 0.5791, 0.8213, 0.8253], ["N", 0.1177, 0.6347, 0.4331], ["Al", 0.3819, 0.6113, 0.5301], ["N", 0.2061, 0.6283, 0.5258], ["Al", 0.1049, 0.0033, 0.4849], ["N", 0.102, 0.0436, 0.815], ["O", 0.7716, 0.1183, 0.8985], ["O", 0.5613, 0.004, 0.886], ["B", 0.799, 0.2266, 0.8748]]}, "definitions": "The barrier for holes is the channel's valence edge less the insulator's, and that for electrons is the insulator's conduction edge less the channel's. By our own rule, the glass's valence edge passes over one filled level for every 20 anions, which in oxides usually puts it 0.2 to 0.7 eV under the highest, and with nitrogen can put it further. Its conduction edge passes over up to as many empty levels that are spread over fewer than ten atoms.", "run_times": ["r²SCAN and HSE06 on the channel's crystal in our DFT code (8 atoms): 26 s on 16 vCPUs (Intel Xeon).", "melt, quench and vibrations of the glass with PET-MAD, 6 runs (141 atoms): 1,379 to 2,141 s each on 4 vCPUs (Intel Xeon).", "r²SCAN relaxation of the glass in our DFT code, 6 runs (141 atoms): 123 to 477 s each on 16 vCPUs (AMD EPYC, Intel Xeon).", "levels of the glass in our DFT code, once with HSE06 and twice with dielectric-dependent PBE0, 6 runs (141 atoms): 166 to 374 s each on 16 vCPUs (AMD EPYC, Intel Xeon).", "melt and quench of the insulator on the channel with PET-MAD, 10 runs (259 atoms): 639 to 1,161 s each on 16 vCPUs (AMD EPYC, Intel Xeon).", "r²SCAN relaxation of the stack in our DFT code, 10 runs (259 atoms): 107 to 294 s each on 16 vCPUs (AMD EPYC, Intel Xeon)."]}